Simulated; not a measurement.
{"formula": "AuZnBi", "space_group": "R-3m", "property": "Bader charges", "method": {"name": "r²SCAN+rVV10, with Bader's analysis of the density", "program": "our DFT code", "known_error": "In our tests on over 100 crystals, our DFT code's and VASP's mean charges of an element differed by 0.01 e in the median, and by about 0.3 e at most, in perchlorates, where our DFT code's match a calculation with all the electrons."}, "notes": ["A Bader charge is not an oxidation state: in a salt it's usually smaller, and in an alloy it also counts how the atoms share the space.", "Our own script averages the atoms' charges, and gives any maximum of the density on a bond between two like atoms of a non-metal or metalloid to those atoms.", "Electrons between the atoms, as in an electride, count as an atom's unless the density has a maximum there.", "The values leave out spin–orbit coupling."], "structure": {"cell": {"a": 4.255, "c": 26.334}, "sites": [["Au", "6c", 0, 0, 0.1016], ["Zn", "6c", 0, 0, 0.1988], ["Bi", "6c", 0, 0, 0.3795]], "relaxed_in": "r²SCAN+rVV10", "starting_structure": "a calculated one from the Alexandria database"}, "values": {"mean_charges_e": {"Au": -0.86, "Zn": 0.53, "Bi": 0.33}, "mean_basin_volumes_Å3": {"Au": 25.0, "Zn": 14.8, "Bi": 29.0}}, "ground_state": {"method": "r²SCAN+rVV10", "program": "our DFT code", "energy_above_hull_meV_per_atom": 110, "magnetic_order": "none"}, "run_times": {"this_property": ["Our DFT code, r²SCAN+rVV10 single point with Bader charges (6 atoms, 722 k-points): 20 s on 4 vCPUs (AMD EPYC)."]}}